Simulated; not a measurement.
{"formula": "SiC", "space_group": "P6_3mc", "property": "a dopant's or impurity's charge states, levels and formation energy", "of": {"defect": "Ru on C's site", "site": ["C", "2a", 0, 0, 0.1874]}, "series": ["Guests on C's site in SiC (P6_3mc)", "Ru on C's site in different crystals"], "results": {"r²SCAN": {"method": {"name": "r²SCAN supercell at one k-point, searched from several starting structures in PBEsol, corrected for its size, and set against HSE06's band edges, with the energies of the states that are stable or nearly so from a larger supercell of 184 atoms", "program": "VASP 6.6.1 for the supercells and the alignment of the band edges, and our DFT code for the host's permittivities, gap in HSE06 and competing phases, with our own scripts for the search, the relaxations and the size correction", "known_error": "As it's run here, against 33 measured levels of 4d and 5d metals on a site (21 in Si or Ge), this method was 0.18 eV off on average, or 14% of the gap (35% at worst), and mostly too high, where guessing mid-gap is 26% off. Any that it didn't find in the gap (5) count as at its edge. That passed our mark. The tests of the method as it's run here weren't blind: the calculation, and our rules for which values count, were refined after results on those cases had been seen, though nothing was fitted to them. Formation energies were checked only for 8 interstitial 3d metals in Si, and were 0.43 eV (16%) from measured ones on average, and mostly too low.", "formation_energies": "They are VASP's, all lowered by 0.19 eV, which is our DFT code's difference from it on single points at a charge of 0, each with its own elements. That is because VASP's PAW files here are lighter."}, "values": {"host_band_gap_in_HSE06_eV": 3.14, "stable_charges": [3, 2, 1, 0, -1, -2], "transition_levels": [{"charges": "+3/+2", "above_valence_band_eV": 0.09, "below_conduction_band_eV": 3.05}, {"charges": "+2/+1", "above_valence_band_eV": 0.63, "below_conduction_band_eV": 2.51}, {"charges": "+1/0", "above_valence_band_eV": 0.95, "below_conduction_band_eV": 2.19}, {"charges": "0/-1", "above_valence_band_eV": 2.95, "below_conduction_band_eV": 0.19}, {"charges": "-1/-2", "above_valence_band_eV": 3.04, "below_conduction_band_eV": 0.1}], "formation_energy_with_fermi_level_at_valence_band_top_eV": {"+4": 4.91, "+3": 4.24, "+2": 4.33, "+1": 4.95, "0": 5.91, "-1": 8.85, "-2": 11.89}, "formation_energy_with_fermi_level_in_mid_gap_eV": 5.91, "growth_for_these_energies": {"favours_the_defect": "most", "chemical_potentials_from_elements_at_0_K_eV": {"Ru": -0.84, "C": -0.11}, "in_equilibrium_with": ["solid RuSi from the Materials Project"]}, "unpaired_electrons": {"+3": 1, "+2": 2, "+1": 1, "0": 0, "-1": 1, "-2": 0}, "capture_of_a_carrier": {"charge_before": 1, "captures": "electron", "zero_phonon_line_eV": 2.19, "relaxation_energy_eV": 0.61, "mean_phonon_energy_meV": 60, "huang_rhys_factor": null, "classical_barrier_to_nonradiative_capture_eV": 1.01, "emission_peak_if_radiative_eV": 1.57, "emission_width_at_300_K_eV": 0.5}}, "bader_charges": {"method": "Bader's partition of r²SCAN's density in our DFT code, on VASP's structures and spins, in units of e. They are usually much smaller than formal charges.", "by_the_cell's_charge": {"+3": {"guest": -0.6, "atom_that_it_replaces": -2.89, "nearest_neighbours": [{"element": "Si", "count": 4, "mean_charge": 2.61, "in_the_perfect_crystal": 2.89}, {"element": "C", "count": 3, "mean_charge": -2.71, "in_the_perfect_crystal": -2.89}]}, "+2": {"guest": -1.05, "atom_that_it_replaces": -2.89, "nearest_neighbours": [{"element": "Si", "count": 4, "mean_charge": 2.58, "in_the_perfect_crystal": 2.89}, {"element": "C", "count": 3, "mean_charge": -2.74, "in_the_perfect_crystal": -2.89}]}, "+1": {"guest": -1.48, "atom_that_it_replaces": -2.89, "nearest_neighbours": [{"element": "Si", "count": 4, "mean_charge": 2.64, "in_the_perfect_crystal": 2.89}, {"element": "C", "count": 1, "mean_charge": -2.84, "in_the_perfect_crystal": -2.89}]}, "0": {"guest": -2.31, "atom_that_it_replaces": -2.89, "nearest_neighbours": [{"element": "Si", "count": 4, "mean_charge": 2.7, "in_the_perfect_crystal": 2.89}]}, "−1": {"guest": -2.1, "atom_that_it_replaces": -2.89, "nearest_neighbours": [{"element": "Si", "count": 4, "mean_charge": 2.52, "in_the_perfect_crystal": 2.89}]}, "−2": {"guest": -2.02, "atom_that_it_replaces": -2.89, "nearest_neighbours": [{"element": "Si", "count": 4, "mean_charge": 2.34, "in_the_perfect_crystal": 2.89}, {"element": "C", "count": 3, "mean_charge": -2.86, "in_the_perfect_crystal": -2.89}]}}}, "second_code": {"method": "Our DFT code repeated the stable states in r²SCAN as single points on VASP's structures and spins, with its own PAW files and its own energies of the elements. It then searched each for a lower electronic state, with the spin free and the atoms held. The structures, the band edges, any change in a larger supercell and any hydrogen-like estimate are taken from the first calculation, so those aren't checked.", "levels_above_valence_band": {"(+3/+2)": {"VASP_eV": 0.09, "dft_eV": 0.08, "difference_as_percent_of_the_gap": -0.2}, "(+2/+1)": {"VASP_eV": 0.63, "dft_eV": 0.62, "difference_as_percent_of_the_gap": 0.0}, "(+1/0)": {"VASP_eV": 0.95, "dft_eV": 0.9, "difference_as_percent_of_the_gap": -1.5}, "(0/−1)": {"VASP_eV": 2.95, "dft_eV": 2.97, "difference_as_percent_of_the_gap": 0.7}, "(−1/−2)": {"VASP_eV": 3.04, "dft_eV": 3.05, "difference_as_percent_of_the_gap": 0.1}}, "formation_energy_from_the_elements_in_mid_gap": {"VASP_eV": 5.37, "dft_eV": 5.18, "difference_as_percent": -3.6}, "search_by_charge": {"+3": "It found no state more than 0.05 eV lower.", "+2": "It found no state more than 0.05 eV lower.", "+1": "It found no state more than 0.05 eV lower.", "0": "It found no state more than 0.05 eV lower.", "−1": "It found no state more than 0.05 eV lower.", "−2": "It found no state more than 0.05 eV lower."}}, "g0w0": {"method": "Our DFT code ran G₀W₀ from r²SCAN, without spin–orbit coupling, on the host's own cell, with a k-mesh of 6×6×2, and on the defect's closed shells, with the supercell's 96 sites and one k-point. A closed shell's quasiparticle gives the level with the atoms held, and our own code corrects that for the cell's size, taking its charge as a point. VASP's energy of the relaxation that follows is added where an electron leaves, and subtracted where one arrives. A level that takes several electrons at once is the mean of its steps. These levels weren't converged in the cell's size or checked against measurements, and a d or f level can depend strongly on the functional from which G₀W₀ starts.", "host's_gap_eV": 3.47, "levels": {"(+1/0)": {"r²SCAN's_level_as_percent_of_HSE06's_gap": 30, "G₀W₀'s_level_above_its_valence_band_eV": 1.03, "as_percent_of_its_gap": 30, "steps": [{"from_charge": 0, "to_charge": 1, "G₀W₀'s_level_with_the_atoms_held_eV": 0.41, "r²SCAN's_relaxation_energy_eV": 0.66, "change_in_a_larger_supercell_eV": -0.04}]}, "(−1/−2)": {"r²SCAN's_level_as_percent_of_HSE06's_gap": 97, "G₀W₀'s_level_above_its_valence_band_eV": 3.11, "as_percent_of_its_gap": 90, "steps": [{"from_charge": -2, "to_charge": -1, "G₀W₀'s_level_with_the_atoms_held_eV": 2.62, "r²SCAN's_relaxation_energy_eV": 0.48, "change_in_a_larger_supercell_eV": 0.01}]}}}}, "HSE06": {"method": {"name": "HSE06 supercell at one k-point, with the atoms relaxed from where r²SCAN left them after a search in PBEsol, and corrected for its size, with r²SCAN's changes of energy in a larger supercell of 184 atoms", "program": "Our DFT code, after the semilocal runs in VASP 6.6.1, with our own scripts for the search, the relaxations and the size correction", "known_error": "As it's run here, against 33 measured levels of 4d and 5d metals on a site (21 in Si or Ge), this method was 0.12 eV off on average, or 10% of the gap (32% at worst), and mostly too high, where guessing mid-gap is 26% off. Any that it didn't find in the gap (6) count as at its edge. That passed our mark. The tests of the method as it's run here weren't blind: the calculation, and our rules for which values count, were refined after results on those cases had been seen, though nothing was fitted to them."}, "values": {"host_band_gap_eV": 3.14, "stable_charges": [2, 1, 0, -1, -2], "transition_levels": [{"charges": "+2/+1", "above_valence_band_eV": 0.55, "below_conduction_band_eV": 2.59}, {"charges": "+1/0", "above_valence_band_eV": 0.95, "below_conduction_band_eV": 2.19}, {"charges": "0/-1", "above_valence_band_eV": 2.83, "below_conduction_band_eV": 0.31}, {"charges": "-1/-2", "above_valence_band_eV": 2.9, "below_conduction_band_eV": 0.24}], "capture_of_a_carrier": {"charge_before": 1, "captures": "electron", "zero_phonon_line_eV": 2.19, "relaxation_energy_eV": 0.54, "mean_phonon_energy_meV": 66, "huang_rhys_factor": null, "classical_barrier_to_nonradiative_capture_eV": 1.28, "emission_peak_if_radiative_eV": 1.66, "emission_width_at_300_K_eV": 0.48}}}, "DD-RSH-CAM": {"method": {"name": "DD-RSH-CAM supercell at one k-point, with the atoms relaxed from where r²SCAN left them after a search in PBEsol, and corrected for its size, with r²SCAN's changes of energy in a larger supercell of 184 atoms", "program": "Our DFT code, after the semilocal runs in VASP 6.6.1, with our own scripts for the search, the relaxations and the size correction", "known_error": "As it's run here, against 31 measured levels of 4d and 5d metals on a site (21 in Si or Ge), this method was 0.17 eV off on average, or 13% of the gap (32% at worst), and mostly too high, where guessing mid-gap is 25% off. Any that it didn't find in the gap (6) count as at its edge. That passed our mark. It gave no value for 2 more. The tests of the method as it's run here weren't blind: the calculation, and our rules for which values count, were refined after results on those cases had been seen, though nothing was fitted to them."}, "values": {"host_band_gap_eV": 3.34, "stable_charges": [2, 1, 0, -1, -2], "transition_levels": [{"charges": "+2/+1", "above_valence_band_eV": 0.75, "below_conduction_band_eV": 2.59}, {"charges": "+1/0", "above_valence_band_eV": 1.08, "below_conduction_band_eV": 2.26}, {"charges": "0/-1", "above_valence_band_eV": 3.02, "below_conduction_band_eV": 0.32}, {"charges": "-1/-2", "above_valence_band_eV": 3.05, "below_conduction_band_eV": 0.29}], "capture_of_a_carrier": {"charge_before": 1, "captures": "electron", "zero_phonon_line_eV": 2.26, "relaxation_energy_eV": 0.6, "mean_phonon_energy_meV": 62, "huang_rhys_factor": null, "classical_barrier_to_nonradiative_capture_eV": 1.16, "emission_peak_if_radiative_eV": 1.66, "emission_width_at_300_K_eV": 0.5}}}}, "agreement": "The functionals r²SCAN, HSE06 and DD-RSH-CAM agree that this defect can turn positive (a donor level) or negative (an acceptor level), but not on its charges: in r²SCAN it is stable at a charge of +3, +2, +1, 0, −1 and −2; in HSE06 and DD-RSH-CAM at +2, +1, 0, −1 and −2. A level counts here however deep it is, and needn't dope the crystal. Of the levels that can be compared, (−1/−2) differs most: r²SCAN, HSE06 and DD-RSH-CAM put it 97%, 92% and 91% of the way up their gaps, and differ by 6% of the gap. These results aren't independent: the hybrids start from r²SCAN's structures and spins, or from each other's, and try no other charge, and r²SCAN takes HSE06's band edges.", "formation_energy_from_the_elements_in_mid_gap": {"about": "The guest comes from its element at 0 K, and any atom that it replaces returns to its own, so no compound limits their chemical potentials. The Fermi level is in the middle of HSE06's gap, and each method has its own lowest charge there. The elements have r²SCAN's structures and magnetic orders in each method, but for weak moments and moves worth under 0.05 eV, and any change that r²SCAN found in a larger supercell is added in each. Unless it's noted otherwise, the r²SCAN and rev-vdW-DF2 values are VASP's, shifted by our DFT code's difference from it on single points in r²SCAN. The HSE06 value comes from the same code and supercells as its levels, with no dispersion forces. The rev-vdW-DF2 value comes from single points in VASP on r²SCAN's structures and spins, at each charge within 0.5 eV of the lowest in r²SCAN. HSE06's and rev-vdW-DF2's formation energies haven't been checked against measurements. HSE06's value rests on elemental Ru, and a hybrid is poorly suited to a metal with partly filled d bands.", "r²SCAN": {"program": "VASP, shifted towards our DFT code", "charge": 0, "energy_eV": 5.18}, "HSE06": {"program": "our DFT code", "charge": 0, "energy_eV": 4.88, "by_charge_with_fermi_level_at_valence_band_top_eV": {"+2": 3.38, "+1": 3.93, "0": 4.88, "−1": 7.71, "−2": 10.61}}, "rev-vdW-DF2": {"program": "VASP, shifted towards our DFT code", "charge": 0, "energy_eV": 5.12}, "agreement": {"on_the_sign": "they agree", "spread_eV": 0.3, "spread_as_percent_of_the_mean_size": 6}}, "explaining_quantities": {"about": "These are for the first supercell, and the charges that came out stable, except those whose energy is only an estimate. Each functional relaxes from the last one's structure, and stops once it's predicted to gain under 8 meV more (16 in r²SCAN, after its first step), so distances may be a few hundredths of an Å off its own minimum, or still the last one's. One k-point can split bonds that should be equal, by as much as 6% for a soft centre in a narrow gap, and so a splitting of that size doesn't show a real distortion. A guest's move off its site may be false too. Orbitals are Kohn–Sham ones at the supercell's one k-point, which misses the band edges, and count from that functional's own valence-band top with no correction for the cell's charge, so they aren't transition levels. The nearest atoms needn't all be bonded.", "host_band_edges_on_r²SCAN's_structure_with_the_mean_potentials_aligned": {"r²SCAN": {"valence_band_top_eV": 0.0, "conduction_band_bottom_eV": 2.61}, "HSE06": {"valence_band_top_eV": -0.48, "conduction_band_bottom_eV": 2.66}}, "host_static_permittivity_in_r²SCAN_principal_values": [9.8, 9.8, 10.4], "r²SCAN": {"moments_and_shares": "within VASP's atomic spheres", "nearest_atoms_of_the_replaced_atom_Å": {"Si": [1.89, 1.89, 1.89, 1.89]}, "by_charge": {"+3": {"nearest_atoms_Å": {"C": [2.25, 2.6, 2.61], "Si": [2.27, 2.27, 2.31, 2.64]}, "guest_off_its_site_Å": 0.89, "largest_move_of_a_host_atom_Å": 1.0, "the_cell's_moment_μB": 1, "moment_on_the_guest_μB": 0.82, "highest_filled_orbital": {"eV": -0.32, "percent_on_the_guest": 19}, "lowest_empty_orbital": {"eV": 0.52, "percent_on_the_guest": 60}}, "+2": {"nearest_atoms_Å": {"Si": [2.2, 2.2, 2.21, 2.66], "C": [2.36, 2.41, 2.41]}, "guest_off_its_site_Å": 0.89, "largest_move_of_a_host_atom_Å": 0.47, "the_cell's_moment_μB": 2, "moment_on_the_guest_μB": 1.34, "highest_filled_orbital": {"eV": -0.23, "percent_on_the_guest": 28}, "lowest_empty_orbital": {"eV": 0.89, "percent_on_the_guest": 72}}, "+1": {"nearest_atoms_Å": {"Si": [2.21, 2.22, 2.29, 2.3], "C": [2.57]}, "guest_off_its_site_Å": 0.59, "largest_move_of_a_host_atom_Å": 0.96, "the_cell's_moment_μB": 1, "moment_on_the_guest_μB": 0.77, "highest_filled_orbital": {"eV": 0.25, "percent_on_the_guest": 81}, "lowest_empty_orbital": {"eV": 1.08, "percent_on_the_guest": 79}}, "0": {"no_atom_moved_in_this_functional": true, "nearest_atoms_Å": {"Si": [2.17, 2.17, 2.17, 2.17]}, "guest_off_its_site_Å": 0.09, "largest_move_of_a_host_atom_Å": 0.36, "the_cell's_moment_μB": 0, "highest_filled_orbital": {"eV": 0.26, "percent_on_the_guest": 81}, "lowest_empty_orbital": {"eV": 2.91, "percent_on_the_guest": 14}}, "-1": {"nearest_atoms_Å": {"Si": [2.19, 2.19, 2.2, 2.2], "C": [2.73]}, "guest_off_its_site_Å": 0.54, "largest_move_of_a_host_atom_Å": 0.85, "the_cell's_moment_μB": 1, "moment_on_the_guest_μB": 0.03, "highest_filled_orbital": {"eV": 1.4, "percent_on_the_guest": 15}, "lowest_empty_orbital": {"eV": 2.51, "percent_on_the_guest": 13}}, "-2": {"nearest_atoms_Å": {"Si": [2.2, 2.2, 2.2, 2.24], "C": [2.67, 2.67, 2.68]}, "guest_off_its_site_Å": 0.6, "largest_move_of_a_host_atom_Å": 0.96, "the_cell's_moment_μB": 0, "highest_filled_orbital": {"eV": 1.74, "percent_on_the_guest": 9}, "lowest_empty_orbital": {"eV": 2.96, "percent_on_the_guest": 3}}}}, "HSE06": {"moments_and_shares": "Hirshfeld's and Voronoi's, in our DFT code", "nearest_atoms_of_the_replaced_atom_Å": {"Si": [1.89, 1.89, 1.89, 1.89]}, "by_charge": {"+2": {"nearest_atoms_Å": {"Si": [2.21, 2.21, 2.22, 2.66], "C": [2.34, 2.4, 2.4]}, "guest_off_its_site_Å": 0.91, "largest_move_of_a_host_atom_Å": 0.49, "the_cell's_moment_μB": 2, "moment_on_the_guest_μB": 1.33, "highest_filled_orbital": {"eV": -0.28, "percent_on_the_guest": 8}, "lowest_empty_orbital": {"eV": 1.67, "percent_on_the_guest": 50}}, "+1": {"nearest_atoms_Å": {"Si": [2.21, 2.23, 2.26, 2.31], "C": [2.55, 2.76]}, "guest_off_its_site_Å": 0.62, "largest_move_of_a_host_atom_Å": 0.96, "the_cell's_moment_μB": 1, "moment_on_the_guest_μB": 0.74, "highest_filled_orbital": {"eV": 0.0, "percent_on_the_guest": 53}, "lowest_empty_orbital": {"eV": 2.02, "percent_on_the_guest": 57}}, "0": {"nearest_atoms_Å": {"Si": [2.15, 2.16, 2.16, 2.16]}, "guest_off_its_site_Å": 0.1, "largest_move_of_a_host_atom_Å": 0.37, "the_cell's_moment_μB": 0, "highest_filled_orbital": {"eV": 0.14, "percent_on_the_guest": 25}, "lowest_empty_orbital": {"eV": 3.45, "percent_on_the_guest": 4}}, "-1": {"nearest_atoms_Å": {"Si": [2.18, 2.19, 2.19, 2.2], "C": [2.72]}, "guest_off_its_site_Å": 0.55, "largest_move_of_a_host_atom_Å": 0.85, "the_cell's_moment_μB": 1, "moment_on_the_guest_μB": 0.03, "highest_filled_orbital": {"eV": 1.62, "percent_on_the_guest": 5}, "lowest_empty_orbital": {"eV": 3.02, "percent_on_the_guest": 4}}, "-2": {"nearest_atoms_Å": {"Si": [2.2, 2.2, 2.21, 2.21], "C": [2.65, 2.65, 2.65]}, "guest_off_its_site_Å": 0.64, "largest_move_of_a_host_atom_Å": 0.96, "the_cell's_moment_μB": 0, "highest_filled_orbital": {"eV": 1.88, "percent_on_the_guest": 3}, "lowest_empty_orbital": {"eV": 3.5, "percent_on_the_guest": 1}}}}, "DD-RSH-CAM": {"moments_and_shares": "Hirshfeld's and Voronoi's, in our DFT code", "nearest_atoms_of_the_replaced_atom_Å": {"Si": [1.89, 1.89, 1.89, 1.89]}, "by_charge": {"+2": {"nearest_atoms_Å": {"Si": [2.21, 2.21, 2.22, 2.64], "C": [2.37, 2.43, 2.43]}, "guest_off_its_site_Å": 0.88, "largest_move_of_a_host_atom_Å": 0.51, "the_cell's_moment_μB": 2, "moment_on_the_guest_μB": 1.44, "highest_filled_orbital": {"eV": -0.3, "percent_on_the_guest": 2}, "lowest_empty_orbital": {"eV": 2.18, "percent_on_the_guest": 48}}, "+1": {"nearest_atoms_Å": {"Si": [2.21, 2.22, 2.26, 2.3], "C": [2.56]}, "guest_off_its_site_Å": 0.61, "largest_move_of_a_host_atom_Å": 0.95, "the_cell's_moment_μB": 1, "moment_on_the_guest_μB": 0.8, "highest_filled_orbital": {"eV": -0.07, "percent_on_the_guest": 45}, "lowest_empty_orbital": {"eV": 2.45, "percent_on_the_guest": 56}}, "0": {"nearest_atoms_Å": {"Si": [2.15, 2.15, 2.16, 2.16]}, "guest_off_its_site_Å": 0.1, "largest_move_of_a_host_atom_Å": 0.36, "the_cell's_moment_μB": 0, "highest_filled_orbital": {"eV": 0.13, "percent_on_the_guest": 18}, "lowest_empty_orbital": {"eV": 3.67, "percent_on_the_guest": 2}}, "-1": {"nearest_atoms_Å": {"Si": [2.18, 2.18, 2.18, 2.19]}, "guest_off_its_site_Å": 0.54, "largest_move_of_a_host_atom_Å": 0.84, "the_cell's_moment_μB": 1, "moment_on_the_guest_μB": 0.03, "highest_filled_orbital": {"eV": 1.65, "percent_on_the_guest": 5}, "lowest_empty_orbital": {"eV": 3.27, "percent_on_the_guest": 4}}, "-2": {"nearest_atoms_Å": {"Si": [2.2, 2.2, 2.2, 2.21], "C": [2.66, 2.66, 2.66]}, "guest_off_its_site_Å": 0.62, "largest_move_of_a_host_atom_Å": 0.95, "the_cell's_moment_μB": 0, "highest_filled_orbital": {"eV": 1.9, "percent_on_the_guest": 3}, "lowest_empty_orbital": {"eV": 3.71, "percent_on_the_guest": 1}}}}}, "structure": {"host": {"relaxed_in": "r²SCAN", "relaxed_by": "our DFT code", "cell": {"a": 3.078, "c": 10.077}, "sites": [["Si", "2a", 0, 0, 0], ["Si", "2b", "1/3", "2/3", 0.2501], ["C", "2a", 0, 0, 0.1874], ["C", "2b", "1/3", "2/3", 0.4381]], "starting_structure": "a calculated one from the Alexandria database"}, "defect_in_r²SCAN": {"supercell_vectors_Å": [[0.0, 0.0, 10.077], [9.233, 5.331, 0.0], [0.0, 10.662, 0.0]], "the_16_nearest_atoms_from_the_guest_by_charge_Å": {"+3": [["C", -1.06, 0.62, -1.88], ["Si", -1.13, -1.34, 1.44], ["Si", 0.6, 1.65, 1.44], ["Si", 0.56, -0.31, -2.22], ["C", -2.5, -0.27, 0.65], ["C", -1.01, 2.31, 0.65], ["Si", 2.0, -1.15, 1.29], ["C", 0.49, -2.11, -1.87], ["C", 2.08, 0.64, -1.87], ["Si", -2.61, -0.31, -1.26], ["Si", -1.03, 2.43, -1.25], ["Si", -2.58, 1.5, 1.32], ["C", -1.05, -3.02, 0.68], ["C", 2.09, 2.42, 0.68], ["Si", -1.06, -2.97, -1.21], ["Si", 2.05, 2.41, -1.21]], "+2": [["Si", -1.03, -1.55, 1.17], ["Si", 0.83, 1.67, 1.17], ["Si", 0.83, -0.48, -1.99], ["C", -0.82, 0.47, -2.16], ["C", -0.83, 2.23, 0.34], ["C", -2.35, -0.41, 0.35], ["Si", 2.16, -1.25, 0.93], ["Si", -0.82, 2.29, -1.57], ["Si", -2.4, -0.44, -1.57], ["Si", -2.4, 1.38, 1.02], ["C", 0.72, -2.27, -2.24], ["C", 2.33, 0.51, -2.24], ["C", 2.31, 2.33, 0.35], ["C", -0.86, -3.17, 0.35], ["C", -0.86, -1.34, 2.97], ["C", 0.72, 1.41, 2.97]], "+1": [["Si", 1.67, -0.76, 1.23], ["Si", -1.68, -0.72, 1.27], ["Si", 0.01, 0.22, -2.28], ["Si", 0.0, 1.96, 1.21], ["C", 0.03, -1.63, -1.98], ["C", -1.58, 1.1, -2.01], ["C", 1.61, 1.1, -2.0], ["C", -1.52, -2.5, 0.57], ["C", 1.59, -2.55, 0.58], ["C", -3.14, 0.19, 0.57], ["Si", -1.54, -2.48, -1.32], ["C", 3.15, 0.18, 0.57], ["Si", 1.58, -2.49, -1.31], ["C", 1.57, 2.85, 0.56], ["C", -1.55, 2.86, 0.57], ["Si", -3.08, 0.17, -1.31]], "0": [["Si", 0.0, 0.0, -2.17], ["Si", -1.74, -1.01, 0.8], ["Si", 0.01, 2.02, 0.8], ["Si", 1.75, -1.0, 0.8], ["C", 0.0, -1.83, -2.49], ["C", -1.58, 0.92, -2.49], ["C", 1.59, 0.92, -2.49], ["C", 1.57, -2.72, 0.08], ["C", -3.15, 0.0, 0.08], ["C", -1.57, 2.73, 0.08], ["C", -1.57, -2.73, 0.08], ["C", 3.15, 0.01, 0.08], ["C", 1.58, 2.73, 0.08], ["Si", 0.0, 0.0, 3.18], ["C", -1.58, -0.91, 2.66], ["C", 0.0, 1.83, 2.66]], "-1": [["Si", 0.42, 2.1, 0.47], ["Si", 2.03, -0.68, 0.47], ["Si", 0.43, 0.25, -2.14], ["Si", -1.81, -1.04, 0.71], ["C", -1.13, -0.65, 2.4], ["C", -2.71, 0.3, -0.22], ["C", -1.1, -2.5, -0.22], ["Si", 0.46, 0.27, 2.9], ["C", 2.01, -2.47, -0.19], ["C", -1.13, 2.98, -0.19], ["C", 0.45, -1.56, -2.75], ["C", -1.12, 1.17, -2.75], ["C", 0.45, 2.09, 2.38], ["C", 2.03, -0.66, 2.38], ["Si", 0.45, -3.3, 0.45], ["Si", -2.63, 2.04, 0.45]], "-2": [["Si", 0.46, 2.1, 0.45], ["Si", 2.05, -0.65, 0.45], ["Si", 0.48, 0.27, -2.13], ["Si", -1.83, -1.06, 0.73], ["C", -2.63, 0.36, -0.26], ["C", -1.06, -0.61, 2.38], ["C", -1.0, -2.47, -0.26], ["Si", 0.52, 0.3, 2.87], ["C", 0.5, 2.12, 2.36], ["C", -1.06, 1.2, -2.78], ["C", 2.09, -0.63, 2.36], ["C", 0.51, -1.52, -2.78], ["C", -1.07, 3.02, -0.21], ["C", 2.09, -2.44, -0.21], ["Si", -2.57, 2.08, 0.41], ["Si", 0.52, -3.26, 0.41]]}}}, "notes": {"on all the methods": ["Charges from +4 to −4 were calculated, in a supercell of 96 atoms whose images lie 10.1 Å apart. There, at one mean-value k-point, away from Γ, VASP relaxed 160 defect structures with PBEsol, and then, with r²SCAN, the best at each charge that the defect held. A relaxation stops, often at its first step in the second functional, once it is predicted to gain under 4 meV more in the first or 8 meV in the second (16 after its first step), and that gain is counted. One that runs out of steps may have up to 50 meV left. The size correction (after Kumagai and Oba) uses a static permittivity of 9.8 to 10.4 by axis. Of the structures in PBEsol, 64 began from random distortions on the reported site, at charges of +3, +2, +1, 0, −1 and −2, and three of these came to no usable end. Where PBEsol left other forms near the best there, the lowest few were relaxed in r²SCAN too. Last, eleven in PBEsol began from the best structure of a nearby charge. That stage, with its finds carried to nearby charges, lowered the first supercell's own state by 0.13 eV at +1. Since the first supercell's size can decide between close structures, one more of them, at a charge of +3, was relaxed in r²SCAN in a larger one too. No clearly lower state came of that. Each of two sites of C had its own search through the charges. The numbers here are for the site C1, on which the defect costs least in r²SCAN, to within 0.05 eV, at a charge of 0.", "The levels on the other site are only for information, and are from r²SCAN's energies in the first supercell, counted from HSE06's valence-band top. On C2 it costs 0.31 eV more in mid-gap, and has (+2/+1) at 0.55 eV; (+1/0) at 1.28 eV; (0/−2) at 3.00 eV.", "Only the nearest neighbours are listed, so longer bonds may be left out.", "An element's sites are numbered in the order in which the structure lists them.", "Every value leaves out spin–orbit coupling, which in r²SCAN hardly changes the host's gap.", "The host was relaxed with its symmetry kept. On a coarser k-mesh that both codes took, VASP's gap with the supercell's PAW files differs from our DFT code's in HSE06 by +0.004 eV (+0.1%), and in DD-RSH-CAM by +0.027 eV (+0.8%).", "DD-RSH-CAM's share of exact exchange comes from the electronic permittivity in r²SCAN, and wasn't made self-consistent. Fitted to the screening in the random-phase approximation on r²SCAN's bands, its inverse range is 1.45 Å⁻¹.", "The search can still miss a lower structure. In 91 settled defects of a random sample, twelve further random starting structures at each charge that they held lowered the least energy at some Fermi level by over 0.1 eV in 11, in r²SCAN's first supercell. The median of those falls was 0.4 eV (17% of the gap), and the largest 1.9 eV. Counting unstable charges too, 27 of 424 states fell by over 0.1 eV. This record's values include no such further random structures.", "At a charge of +1, the stage with random starts replaced the search's earlier state, for a gain of under 0.5 eV. That earlier state didn't go on to any larger supercell or hybrid, where it could be the lower. ", "To scale any error here, 0.1 eV is 3.2% of this crystal's gap in HSE06. The tests and other runs of ours that the methods' notes cite mostly used earlier builds of the programs."], "on r²SCAN": ["Aligned by the mean electrostatic potential, HSE06's valence-band top lies 0.48 eV below r²SCAN's, and its conduction-band bottom 0.05 eV above r²SCAN's, whose gap is 2.61 eV with the supercell's settings. Unless it is said below, a deep level stays put while those edges move, so its depth changes by that edge's shift.", "With r²SCAN, VASP also relaxed the states that are stable or nearly so in a larger supercell, of 184 atoms whose images lie 13.0 Å apart, and corrected them likewise. That changed their energies by −0.17 eV at +3, −0.07 eV at +2, −0.02 eV at +1, −0.07 eV at 0, +0.01 eV at −1, +0.05 eV at −1 with the hole trapped and +0.02 eV at −2. The results include those changes, while the structures and the relaxation that follows a capture are the first cell's. Any other charge takes the change of the nearest one that was repeated without a trapped carrier. Counting from the valence-band top, the first cell alone gave (+2/+1) at 0.58 eV; (+1/0) at 0.99 eV; (0/−1) at 2.87 eV; (−1/−2) at 3.03 eV. A still larger cell might move (+3/+2) by up to as much again, either way.", "At a charge of −2, it has 4 Si at 2.20 to 2.24 Å and 3 C at 2.67 Å, where C had 4 Si at 1.89 Å, and lies 0.6 Å off the site, and one Si atom has moved 1.0 Å away from the defect's site. At a charge of −1, with one unpaired electron and 40% of the atoms' spin on one Si, it has 4 Si at 2.19 Å, where C had 4 Si at 1.89 Å, and lies 0.5 Å off the site, and one Si atom has moved 0.9 Å away from the defect's site. At a charge of 0, it has 4 Si at 2.17 Å, where C had 4 Si at 1.89 Å. At a charge of +1, with one unpaired electron and 82% of the atoms' spin on one Ru, it has 4 Si at 2.21 to 2.30 Å and 1 C at 2.57 Å, where C had 4 Si at 1.89 Å, and lies 0.6 Å off the site, and one Si atom has moved 1.0 Å away from the defect's site. At a charge of +2, with two unpaired electrons and 75% of the atoms' spin on one Ru, it has 4 Si at 2.20 to 2.66 Å and 3 C at 2.36 to 2.41 Å, where C had 4 Si at 1.89 Å, and lies 0.9 Å off the site.", "At a charge of +4 it or the atoms near it can rearrange, but the best such structure that was found misses being stable by 0.67 eV where it comes nearest: it has 3 C at 2.22 to 2.43 Å and 3 Si at 2.28 to 2.33 Å, where C had 4 Si at 1.89 Å (of which 1 Si is now 2.77 Å away), and lies 1.0 Å off the site, and one Si atom has moved 1.0 Å away from the defect's site.", "At a charge of +1 the defect can capture an electron from the conduction-band bottom, which frees 2.19 eV. The atoms then move, by 6.1 amu^½ Å in mass-weighted distance, and give 0.61 eV to phonons, so the emission peaks at 1.57 eV. Of that relaxation, 0.10 eV is the correction for the cell's size, mostly for the ions' polarisation beyond it. The motion and its forces are only those within the cell. By the forces that set off that motion, the phonons' mean energy is 60 meV. That makes the band 0.45 eV wide at half its height in the cold, and 0.50 eV at 300 K. The two states' parabolas cross 1.0 eV up, which is the classical barrier to capture without light. Any error in HSE06's gap passes into these energies. Stiff modes rule the phonons' mean energy, and far softer ones the atoms' motion, so that Huang–Rhys factor can't be trusted. This isn't the light of a transition within Ru's own d or f shells, which wasn't calculated. In our tests of an earlier version of this method in GaN, emission peaks were 0.15 to 0.9 eV too low, or 4 to 26% of its gap.", "Where Ru has a partly filled d or f shell, its levels are less sure, since r²SCAN misplaces such a shell. That near the valence-band top, and at so high a charge, (+3/+2) may not lie in the gap at all, given the error of the correction for the cell's size. That near the conduction-band bottom, and at so high a charge, (−1/−2) may not lie in the gap at all, given the error of the correction for the cell's size.", "The supercell's shape and volume were held, and the strain around this Ru reaches its images, so the formation energies may be too high or too low.", "The size correction reaches 3.3 eV in the first supercell, so the energy at a charge of +4 and +3 is less sure. The level (+3/+2) lies inside r²SCAN's own valence band, and would leave the gap if it moved with that edge to HSE06's. The charge −1 is stable by only 0.05 eV, which is within this method's error, so it may not be stable at all. Its structure at a charge of +3 isn't described here, and may differ by bonds that are broken or made. HSE06 often makes so wide a gap too narrow, by a few tenths of an eV or, in the widest, by over 2 eV, so levels may lie further from one edge or both than is given, and one just inside the true gap may be missed. The edges' error also passes into the formation energies of charged states, and of those with a shallow or localised carrier.", "The chemical potentials rest on energies at 0 K in r²SCAN, by our DFT code, of the elements, the host and any competing phases, each relaxed within its symmetry and searched for lower magnetic states in small cells. Those phases were picked from lists of known and predicted crystals by earlier calculations and learned potentials' estimates, so one may have been missed. Unmeasured cells that seem to be only the host with a little of the guest weren't counted.", "The formation energy depends only on the difference between the two chemical potentials, and other pairs may give the same."], "on HSE06": ["Our DFT code then relaxed the perfect cell and eight of the defect's structures in HSE06, on the same lattice. The perfect cell's atoms hardly moved. The valence-band top and the gap of 3.14 eV are HSE06's by our DFT code for the crystal's own cell, whose atoms were relaxed likewise, but on a k-mesh and with its symmetry kept. That hardly changed the gap.", "At each structure's end our DFT code searched for a lower electronic state, with the net spin free. The atoms were held in that search, so it can miss a state that is lower only once they have moved. For the states that count it found none more than 0.03 eV lower.", "With r²SCAN, VASP also relaxed the states that are stable or nearly so in a larger supercell, of 184 atoms whose images lie 13.0 Å apart, and corrected them likewise. That changed their energies by −0.17 eV at +3, −0.07 eV at +2, −0.02 eV at +1, −0.07 eV at 0, +0.01 eV at −1 and +0.02 eV at −2. HSE06 wasn't run in that cell, and its energies at those charges are given the same changes. A still larger cell might move a level by up to as much again, either way. Any other charge takes the change of the nearest one that was repeated without a trapped carrier. Where its own hole is spread and not trapped, that state takes the change of the one without it.", "As the Fermi level rises through the gap, the defect's charge goes from +2 to +1, then 0, then −1, then −2. (+2/+1) lies 0.55 eV above the valence-band top and 2.59 eV below the conduction-band bottom. (+1/0) lies 0.95 eV above the valence-band top and 2.19 eV below the conduction-band bottom. (0/−1) lies 2.83 eV above the valence-band top and 0.31 eV below the conduction-band bottom. (−1/−2) lies 2.90 eV above the valence-band top and 0.24 eV below the conduction-band bottom.", "Counting from the valence-band top, the study from r²SCAN's energies, in the same gap, has (+3/+2) at 0.09 eV; (+2/+1) at 0.63 eV; (+1/0) at 0.95 eV; (0/−1) at 2.95 eV; (−1/−2) at 3.04 eV.", "At a charge of −2, it has 4 Si at 2.21 Å and 3 C at 2.65 Å, where C had 4 Si at 1.89 Å, and lies 0.6 Å off the site, and one Si atom has moved 1.0 Å away from the defect's site. At a charge of −1, with one unpaired electron, it has 4 Si at 2.19 Å, where C had 4 Si at 1.89 Å, and lies 0.6 Å off the site, and one Si atom has moved 0.8 Å away from the defect's site. At a charge of 0, it has 4 Si at 2.16 Å, where C had 4 Si at 1.89 Å. At a charge of +1, with one unpaired electron and 74% of the atoms' spin on one Ru, it has 4 Si at 2.21 to 2.31 Å and 1 C at 2.55 Å, where C had 4 Si at 1.89 Å, and lies 0.6 Å off the site, and one Si atom has moved 1.0 Å away from the defect's site. At a charge of +2, with two unpaired electrons and 67% of the atoms' spin on one Ru, it has 4 Si at 2.21 to 2.66 Å and 3 C at 2.34 to 2.40 Å, where C had 4 Si at 1.89 Å, and lies 0.9 Å off the site.", "The defect's own relaxation in HSE06 gained 0.04 eV at +4, 0.03 eV at +3, 0.02 eV at +2, 0.02 eV at +1, 0.01 eV at 0, 0.02 eV at −1 and 0.03 eV at −2.", "At a charge of +1 the defect can capture an electron from the conduction-band bottom, which frees 2.19 eV. The atoms then move, by 6.2 amu^½ Å in mass-weighted distance, and give 0.54 eV to phonons, so the emission peaks at 1.66 eV. Of that relaxation, 0.10 eV is the correction for the cell's size, mostly for the ions' polarisation beyond it. The motion and its forces are only those within the cell. By the forces that set off that motion, the phonons' mean energy is 66 meV. That makes the band 0.44 eV wide at half its height in the cold, and 0.48 eV at 300 K. The two states' parabolas cross 1.3 eV up, which is the classical barrier to capture without light. Any error in HSE06's gap passes into these energies. Stiff modes rule the phonons' mean energy, and far softer ones the atoms' motion, so that Huang–Rhys factor can't be trusted. This isn't the light of a transition within Ru's own d or f shells, which wasn't calculated. This hybrid's light, as it's calculated here, wasn't checked against measurement.", "Where Ru has a partly filled d or f shell, its levels are less sure, since its starting structures and spins come from semilocal functionals, and a hybrid too can misplace such a shell. That near the conduction-band bottom, and at so high a charge, (−1/−2) may not lie in the gap at all, given the error of the correction for the cell's size.", "The charge −1 is stable by only 0.03 eV, which is within this method's error, so it may not be stable at all. HSE06 often makes so wide a gap too narrow, by a few tenths of an eV or, in the widest, by over 2 eV, so levels may lie further from one edge or both than is given, and one just inside the true gap may be missed."], "on DD-RSH-CAM": ["Our DFT code then relaxed the perfect cell and eight of the defect's structures in DD-RSH-CAM, on the same lattice. The perfect cell's atoms hardly moved. The valence-band top and the gap of 3.34 eV are DD-RSH-CAM's by our DFT code for the crystal's own cell, whose atoms were relaxed likewise, but on a k-mesh and with its symmetry kept. That hardly changed the gap. DD-RSH-CAM's share of exact exchange falls from 100% at short range to 15% at long range, which is the inverse of the crystal's electronic permittivity, and is half way between at 0.3 Å.", "At each structure's end our DFT code searched for a lower electronic state, with the net spin free. The atoms were held in that search, so it can miss a state that is lower only once they have moved. For the states that count it found none more than 0.03 eV lower.", "With r²SCAN, VASP also relaxed the states that are stable or nearly so in a larger supercell, of 184 atoms whose images lie 13.0 Å apart, and corrected them likewise. That changed their energies by −0.17 eV at +3, −0.07 eV at +2, −0.02 eV at +1, −0.07 eV at 0, +0.01 eV at −1 and +0.02 eV at −2. DD-RSH-CAM wasn't run in that cell, and its energies at those charges are given the same changes. A still larger cell might move a level by up to as much again, either way. Any other charge takes the change of the nearest one that was repeated without a trapped carrier. Where its own hole is spread and not trapped, that state takes the change of the one without it.", "As the Fermi level rises through the gap, the defect's charge goes from +2 to +1, then 0, then −1, then −2. (+2/+1) lies 0.75 eV above the valence-band top and 2.59 eV below the conduction-band bottom. (+1/0) lies 1.08 eV above the valence-band top and 2.26 eV below the conduction-band bottom. (0/−1) lies 3.02 eV above the valence-band top and 0.32 eV below the conduction-band bottom. (−1/−2) lies 3.05 eV above the valence-band top and 0.29 eV below the conduction-band bottom.", "Counting from the valence-band top, the study from r²SCAN's energies, in HSE06's gap of 3.1 eV, has (+3/+2) at 0.09 eV; (+2/+1) at 0.63 eV; (+1/0) at 0.95 eV; (0/−1) at 2.95 eV; (−1/−2) at 3.04 eV. That puts (+3/+2) 3.05 eV, (+2/+1) 2.51 eV, (+1/0) 2.19 eV, (0/−1) 0.19 eV and (−1/−2) 0.10 eV below HSE06's conduction-band bottom.", "At a charge of −2, it has 4 Si at 2.20 Å and 3 C at 2.66 Å, where C had 4 Si at 1.89 Å, and lies 0.6 Å off the site, and one Si atom has moved 0.9 Å away from the defect's site. At a charge of −1, with one unpaired electron, it has 4 Si at 2.19 Å, where C had 4 Si at 1.89 Å, and lies 0.5 Å off the site, and one Si atom has moved 0.8 Å away from the defect's site. At a charge of 0, it has 4 Si at 2.15 Å, where C had 4 Si at 1.89 Å. At a charge of +1, with one unpaired electron and 77% of the atoms' spin on one Ru, it has 4 Si at 2.21 to 2.30 Å and 1 C at 2.56 Å, where C had 4 Si at 1.89 Å, and lies 0.6 Å off the site, and one Si atom has moved 0.9 Å away from the defect's site. At a charge of +2, with two unpaired electrons and 72% of the atoms' spin on one Ru, it has 4 Si at 2.21 to 2.64 Å and 3 C at 2.37 to 2.43 Å, where C had 4 Si at 1.89 Å, and lies 0.9 Å off the site.", "The defect's own relaxation in DD-RSH-CAM gained 0.04 eV at +4, 0.03 eV at +3, 0.03 eV at +2, 0.02 eV at +1, 0.02 eV at 0, 0.02 eV at −1 and 0.03 eV at −2.", "At a charge of +1 the defect can capture an electron from the conduction-band bottom, which frees 2.26 eV. The atoms then move, by 6.1 amu^½ Å in mass-weighted distance, and give 0.60 eV to phonons, so the emission peaks at 1.66 eV. Of that relaxation, 0.10 eV is the correction for the cell's size, mostly for the ions' polarisation beyond it. The motion and its forces are only those within the cell. By the forces that set off that motion, the phonons' mean energy is 62 meV. That makes the band 0.45 eV wide at half its height in the cold, and 0.50 eV at 300 K. The two states' parabolas cross 1.2 eV up, which is the classical barrier to capture without light. Any error in DD-RSH-CAM's gap passes into these energies. Stiff modes rule the phonons' mean energy, and far softer ones the atoms' motion, so that Huang–Rhys factor can't be trusted. This isn't the light of a transition within Ru's own d or f shells, which wasn't calculated. This hybrid's light, as it's calculated here, wasn't checked against measurement.", "Where Ru has a partly filled d or f shell, its levels are less sure, since its starting structures and spins come from semilocal functionals, and a hybrid too can misplace such a shell. That near the conduction-band bottom, and at so high a charge, (−1/−2) may not lie in the gap at all, given the error of the correction for the cell's size.", "The charge −1 is stable by only 0.01 eV, which is within this method's error, so it may not be stable at all."]}, "run_times": ["HSE06 single point, with a search for lower states, in our DFT code (96 atoms): 147 s on 8 vCPUs (AMD EPYC).", "HSE06 relaxation, with a search for lower states, in our DFT code (96 atoms): 65 s on 8 vCPUs (AMD EPYC).", "HSE06 band edges of the host in our DFT code, 2 runs (8 atoms): 6 to 9 s each on 16 vCPUs (AMD EPYC).", "HSE06 relaxation of the host's own cell in our DFT code (8 atoms): 11 s on 8 vCPUs (AMD EPYC).", "HSE06 relaxation, with a search for lower states, in our DFT code, 8 runs (96 atoms): 12 to 19 s each on one H200.", "DD-RSH-CAM single point, with a search for lower states, in our DFT code (96 atoms): 237 s on 8 vCPUs (AMD EPYC).", "DD-RSH-CAM relaxation, with a search for lower states, in our DFT code (96 atoms): 75 s on 8 vCPUs (AMD EPYC).", "DD-RSH-CAM band edges of the host in our DFT code, 2 runs (8 atoms): 7 to 9 s each on 16 vCPUs (AMD EPYC).", "DD-RSH-CAM relaxation of the host's own cell in our DFT code (8 atoms): 19 s on 8 vCPUs (AMD EPYC).", "DD-RSH-CAM relaxation, with a search for lower states, in our DFT code, 8 runs (96 atoms): 20 to 36 s each on one H200.", "HSE06 single point, with a search for lower states, in our DFT code (96 atoms): 10 s on one H200.", "DD-RSH-CAM single point, with a search for lower states, in our DFT code (96 atoms): 11 s on one H200.", "HSE06 single point of a reference in our DFT code, 2 runs (2 to 4 atoms): 16 to 122 s each on 8 vCPUs (AMD EPYC, Intel Xeon).", "r²SCAN single point, with a search for lower states, in our DFT code, 7 runs (96 atoms): 30 to 126 s each on 8 vCPUs (AMD EPYC, Intel Xeon).", "r²SCAN single point of a reference in our DFT code, 2 runs (2 to 4 atoms): 5 to 6 s each on 8 vCPUs (AMD EPYC).", "G₀W₀ of the host in our DFT code (8 atoms): 8 s on 16 vCPUs (AMD EPYC).", "G₀W₀ of a doped supercell in our DFT code, 2 runs (96 atoms): 44 to 150 s each on 16 vCPUs (AMD EPYC)."]}